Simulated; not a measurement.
{"formula": "CoIr5", "space_group": "C2/m", "property": "altermagnetism and spin splitting", "method": {"name": "r²SCAN", "program": "dft", "known_error": "Its classing of a given order agreed with a second analysis for all 137 antiferromagnets in our tests, so it is as sure as the calculated order and structure."}, "notes": ["The values leave out spin–orbit coupling.", "The remaining notes are on the crystal's structure and ground state.", "r²SCAN puts the magnetic metals Cr, Fe and Co too low in energy beside many of their compounds, so one that has been made can seem unstable, most of all where that element is among its competing phases.", "r²SCAN can give a metal moments that are too large, or that the real one lacks, and can choose the wrong order."], "structure": {"cell": {"a": 11.689, "b": 2.698, "c": 5.383, "beta": 103.24}, "sites": [["Co", "2a", 0, 0, 0], ["Ir", "2c", 0, 0, 0.5], ["Ir", "4i", 0.3343, 0, 0.6705], ["Ir", "4i", 0.3344, 0, 0.1648]], "relaxed_in": "r²SCAN", "starting_structure": "a calculated one from the Alexandria database"}, "values": {"is_altermagnet": false, "largest_spin_moment_within_a_sphere_μB": 2.0}, "ground_state": {"method": "r²SCAN", "program": "dft", "energy_above_hull_meV_per_atom": 16, "magnetic_order": "antiferromagnetic"}, "notes_on_the_results": {"notes": ["In the calculated order, spins are parallel out to 2.70 Å, and opposed in half of the Co–Co pairs at 5.39 Å and in none at 6.00 Å. The real crystal's pattern can be another.", "It isn't an altermagnet, since a translation takes one spin's atoms to the other's, which makes the two spins' bands the same at every k-point. None of the orders that were searched is one."]}}